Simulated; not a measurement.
{"material": "amorphous Si₉₀Y₁₀ oxide", "nominal_atomic_percent": {"O": 66.1, "Si": 30.51, "Y": 3.39}, "how_its_cells_were_made": "The learned potential PET-MAD-S 1.6 cooled 6 melts of about 100 atoms (starting temperature 3900 to 4500 K) at 85 to 99 K/ps, with its pressure corrected to DFT's, to 45% of their starting temperature, and then to 300 K in a few ps. VASP, in r²SCAN+rVV10 without spin, then relaxed each glass's atoms and volume at 0 K. Springs kept the hot anions from pairing. So fast a quench leaves more disorder than a real glass has, and the composition may really crystallise or unmix.", "cell": "Number 3 of 6. One cell's values scatter about the glass's.", "atoms_in_the_cell": {"O": 66, "Si": 30, "Y": 4}, "structure": {"method": "A learned potential's quench, last relaxed in r²SCAN+rVV10 by our DFT code.", "cubic_cell_side_angstrom": 11.223, "positions_angstrom": {"O": [[3.28, 7.78, 4.35], [9.77, 5.95, 5.07], [4.23, 2.57, 4.48], [9.05, 3.18, 3.84], [7.04, 8.94, 2.37], [8.03, 11.16, 0.44], [1.33, 1.06, 10.06], [10.97, 1.3, 3.75], [0.23, 8.32, 9.59], [3.78, 5.04, 8.94], [7.09, 5.77, 0.42], [9.54, 4.87, 0.86], [4.81, 7.74, 1.74], [0.93, 7.43, 0.72], [2.3, 4.99, 11.13], [10.84, 2.99, 1.82], [10.51, 8.12, 6.28], [1.95, 3.36, 8.17], [2.67, 7.35, 9.93], [9.28, 9.53, 8.8], [8.81, 0.09, 4.51], [1.95, 9.74, 10.91], [10.51, 2.81, 10.49], [6.41, 0.03, 5.42], [6.62, 2.31, 3.49], [8.34, 2.49, 0.83], [9.15, 7.06, 9.54], [11.19, 10.44, 7.16], [6.68, 6.41, 9.02], [10.83, 2.6, 6.99], [4.78, 6.08, 10.93], [5.24, 10.21, 0.84], [10.56, 0.32, 0.24], [7.85, 2.2, 6.01], [8.59, 0.04, 7.06], [10.18, 0.81, 8.91], [1.98, 3.06, 5.64], [8.4, 8.19, 4.64], [6.26, 6.85, 3.94], [4.66, 0.89, 2.57], [9.86, 10.41, 2.37], [0.17, 4.1, 3.98], [8.62, 4.72, 8.32], [1.86, 8.88, 6.22], [4.67, 3.57, 2.12], [4.28, 2.3, 8.89], [3.56, 5.18, 4.81], [9.58, 9.04, 0.13], [3.35, 0.69, 0.35], [2.81, 5.88, 2.51], [6.84, 4.47, 5.12], [3.32, 11.04, 9.09], [1.06, 6.4, 4.35], [6.47, 8.22, 11.01], [8.54, 6.85, 2.39], [8.14, 6.95, 6.95], [5.61, 11.12, 7.92], [4.38, 9.71, 5.75], [7.36, 4.58, 2.58], [4.15, 7.32, 6.73], [3.91, 0.9, 6.64], [4.25, 3.88, 6.79], [11.22, 10.03, 4.58], [7.73, 1.79, 9.61], [0.57, 4.99, 6.52], [5.91, 1.45, 0.3]], "Si": [[9.22, 7.33, 5.74], [8.19, 5.52, 1.57], [8.24, 6.23, 8.47], [5.11, 11.01, 6.32], [3.29, 5.87, 10.23], [0.95, 3.41, 6.88], [9.82, 10.77, 7.95], [10.23, 11.06, 3.81], [7.48, 3.58, 3.96], [1.47, 8.2, 10.65], [5.85, 8.79, 1.23], [10.99, 1.25, 10.23], [5.04, 2.37, 3.09], [7.5, 7.73, 3.36], [7.48, 1.4, 11.11], [7.88, 0.65, 5.7], [4.28, 0.8, 8.26], [9.73, 3.23, 0.64], [2.47, 11.19, 10.45], [3.4, 8.43, 5.86], [9.87, 8.47, 9.86], [9.45, 10.51, 0.82], [0.34, 9.36, 6.02], [3.55, 3.61, 8.26], [4.81, 0.51, 1.01], [2.66, 6.35, 4.02], [6.25, 6.69, 10.57], [10.54, 2.81, 3.43], [3.46, 3.6, 5.38], [0.05, 5.34, 5.05]], "Y": [[0.98, 5.49, 1.41], [5.06, 5.65, 2.12], [8.82, 2.63, 7.91], [5.74, 6.05, 5.99]]}}, "density": {"method": "The volume that VASP's r²SCAN+rVV10 gave after the learned potential's quench.", "known_error": "It was 4% from the measured density (root mean square) in 45 oxide glasses and dense films.", "g_per_cm3": 2.65}, "thermal_conductivity": {"method": "Calculated by the harmonic theory of Allen and Feldman, in r²SCAN+rVV10 without spin, by our plane-wave PAW DFT code. That relaxed the cell's atoms again at its volume, to 0.003 eV/Å, and found its force constants by perturbation theory, at 500 eV and Γ. They were interpolated to 4×4×4 wavevectors, with the long-ranged forces of the Born charges. A mode's diffusivity sums its couplings to the others by the heat flux, and we gave that sum's delta function a Gaussian's standard deviation of 1.5 meV, which is four spacings of the lower half of the modes. The modes have Bose–Einstein statistics, and the structure is frozen at every temperature. Anharmonicity, the long free paths of sound waves, any electrons' heat and a film's interfaces are left out.", "known_error": "It usually reads low, and it failed its check on films. For about 55 bulk oxide glasses at room temperature, it gave a median 0.8 of the measured value, and 0.65 to 1.1 for eight in ten. About a quarter of those were measured as diffusivities, which we multiplied by our own heat capacities. For 19 oxide and nitride films the median was 0.8 too, but that range was 0.5 to 1.6, and it predicted the changes between one laboratory's films no better than assuming none. In–Zn and In–Ga–Zn oxides read 0.45 to 0.75, and no oxide of Hf or Zr could be checked. Other temperatures are nearly unchecked, and the cold values can be much lower still, as Si₃N₄'s was at 100 K.", "at_300_k_w_per_m_k": 0.848, "along_x_y_and_z_at_300_k_w_per_m_k": [0.839, 0.88, 0.825], "by_temperature_w_per_m_k": {"100 K": 0.436, "150 K": 0.594, "200 K": 0.705, "250 K": 0.787, "300 K": 0.848, "400 K": 0.933, "500 K": 0.987, "600 K": 1.02}}, "dielectric_response": {"method": "Perturbation theory in r²SCAN+rVV10 by our DFT code, on a shifted 2×2×2 mesh, with the ions' part from the harmonic modes at Γ. One soft mode can dominate that part in a cell.", "known_error": "These weren't themselves checked against measurements. In 356 oxide cells both constants were a median 2% above those of a method in VASP, whose static constant erred by about 25% against measured oxides. That one was 1.6 to 1.8 times too high for five of nine films with much La or Zr, and only 0.4 to 0.6 of the four highest measured constants, those of Nb₂O₅, SrTa₂O₆, LaLuO₃ and a bismuth borate.", "electronic_dielectric_constant": 2.38, "static_dielectric_constant": 5.75, "mean_born_charges_e": {"O": -1.68, "Si": 3.23, "Y": 3.49}}, "run_times": ["r²SCAN+rVV10 relaxation, perturbation theory with a field and Allen–Feldman sums in our DFT code (100 atoms): 487 s on 16 vCPUs (Intel Xeon)."]}